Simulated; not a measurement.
{"formula": "Y2Mg3Au4", "space_group": "P-3m1", "property": "plasma frequency and Fermi velocity", "method": {"name": "r²SCAN", "program": "The DFT code and BoltzTraP2 26.3.1", "known_error": "In our tests on 28 metals, its plasma frequencies missed the measured ones by 13% in the median and were mostly too high, most of all in the magnets Fe and FeSn, at 1.7 and 2.6 times the measured."}, "notes": ["BoltzTraP2 interpolated the bands from 846 irreducible k-points. The sums over the Fermi surface are at 300 K, without spin–orbit coupling. The plasma frequency is Drude's, unscreened. All electrons are taken to have one mean free path λ, which isn't calculated. Correlations that make electrons heavier are left out."], "values": {"plasma_frequency_eV": 4.69, "rms_fermi_velocity_1e5_m_per_s": 5.69, "resistivity_times_mean_free_path_1e-16_ohm_m2": 14.0, "lowest_plasma_frequency_eV": 3.91, "highest_plasma_frequency_eV": 5.03, "resistivity_times_mean_free_path_along_best_axis_1e-16_ohm_m2": 12.3, "resistivity_times_mean_free_path_along_worst_axis_1e-16_ohm_m2": 19.2}, "structure": {"cell": {"a": 4.695, "c": 9.9}, "sites": [["Y", "2d", "1/3", "2/3", 0.2181], ["Mg", "1a", 0, 0, 0], ["Mg", "2d", "1/3", "2/3", 0.5757], ["Au", "2c", 0, 0, 0.3603], ["Au", "2d", "1/3", "2/3", 0.9198]], "relaxed_in": "r²SCAN", "starting_structure": "a calculated one from the Alexandria database"}, "ground_state": {"method": "r²SCAN", "program": "dft", "energy_above_hull_meV_per_atom": 57, "magnetic_order": "none"}, "notes_on_the_results": {"notes": ["The plasma frequency is 5.03 eV in the ab plane and 3.91 along c, with a root mean square of 4.69. On their own k-mesh, these sums have 0.55 states per eV and atom at the Fermi level.", "The resistivity times λ is 12.3 × 10⁻¹⁶ Ω m² in the ab plane and 19.2 along c, with a harmonic mean of 14.0."]}, "run_times": {"this_property": ["r²SCAN single point with band energies (9 atoms, 243 k-points, bands at 54 k-points): 12 s on 4 vCPUs (AMD EPYC).", "r²SCAN single point with band energies, 6 runs (9 atoms, 243 k-points): from 9 s (bands at 320 k-points) to 21 s (bands at 846 k-points) on 16 vCPUs (AMD EPYC), summing to 74 s.", "BoltzTraP2, band interpolation and Boltzmann transport, 4 runs (9 atoms, 6 bands): from 7 s (54 irreducible k-points) to 10 s (846 irreducible k-points) on 4 vCPUs (AMD EPYC), summing to 31 s.", "Together these used 23 vCPU-minutes."]}}